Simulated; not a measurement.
{"formula": "SrCd2As2", "space_group": "P-3m1", "property": "refractive index and optical absorption", "method": {"name": "r²SCAN+rVV10 by independent particles, moved to HSE06's gap, without excitons, local fields, phonons or spin–orbit coupling", "program": "dft", "known_error": "In our tests on 54 crystals with direct gaps over 1.2 eV, it missed the refractive index measured below the gap by 3% on average, while Abbe numbers were about a quarter too high, and absorption near the edge was often only half the measured."}, "caution": "Some of these results are doubtful; see the notes after them.", "values": {"refractive_index_at_long_wavelengths": 3.31, "electronic_permittivity": 10.9, "refractive_index_at_589_nm": 3.75, "refractive_index_at_589_nm_by_polarisation": {"across c": 3.79, "along c": 3.65}, "birefringence_at_long_wavelengths": 0.119, "birefringence_at_589_nm": 0.137, "abbe_number": null, "onset_of_direct_absorption_at_1_per_μm_eV": 1.01, "onset_above_band_gap_eV": 0.07, "onset_of_direct_absorption_at_10_per_μm_eV": 2.06, "direct_absorption_at_589_nm_per_μm": 11, "efficiency_of_an_ideal_solar_cell_0.5_μm_thick_by_direct_absorption_percent": 28.3}, "structure": {"cell": {"a": 4.454, "c": 7.401}, "sites": [["Sr", "1a", 0, 0, 0], ["Cd", "2d", "1/3", "2/3", 0.3682], ["As", "2d", "1/3", "2/3", 0.7499]], "relaxed_in": "r²SCAN+rVV10", "starting_structure": "a calculated one from the Materials Project"}, "ground_state": {"method": "r²SCAN+rVV10", "program": "dft", "energy_above_hull_meV_per_atom": 0, "magnetic_order": "none"}, "notes_on_the_results": {"notes": ["Every transition is moved up by 0.24 eV, which makes the least direct gap 0.93 eV, as in HSE06. That is also its band gap.", "The transition across r²SCAN+rVV10's least direct gap, at Γ, is allowed: its Kane energy 2|p|²/m is 7.51 eV, as a mean over polarisations (11 across c and 0.00 along c). That is summed over the 2 transitions within about 0.03 eV of the lowest. Another strong transition lies only 0.14 eV higher, and isn't counted.", "Some polarisation reaches 1 per μm at 0.97 eV, and at 1.11 eV all of them do, a spread of 0.15 eV. By axis, it is first reached at 0.97 eV across c and 1.11 eV along c.", "Up to 8 eV, the mean ε₂, smoothed, has a peak of 18 at 3.8 eV.", "Light of 589 nm lies above the direct gap, so the index there is the real part of a complex one, which we haven't tested and which can change fast with the wavelength. The mean index rises by 0.2472 from 656 to 486 nm, for an Abbe number of 11.1, which doesn't count, since the crystal absorbs at or near those wavelengths.", "Sunlight (AM1.5G) offers 51.7 mA/cm² above the band gap of 0.93 eV, of which a film 500 nm thick on a mirror, with no reflection at its front, absorbs 47.8. With only the radiative loss of a perfect absorber with that gap, a film's efficiency would be 28.3%.", "Spin–orbit coupling, which is left out, narrows the band gap by 0.10 eV, and may move the onsets by as much.", "The onsets share the error of HSE06's gap. In our tests on 27 semiconductors to which it gave under 1 eV, HSE06 missed the measured gap by 0.2 eV on average.", "The remaining notes are on the crystal's structure and ground state.", "At its size, the gap in r²SCAN+rVV10 is typically 20 to 40% too narrow, by our tests, and can be under half the real one."]}, "run_times": {"this_property": ["HSE06 single point (5 atoms, 144 k-points): 13 s on 16 vCPUs (Intel Xeon).", "r²SCAN+rVV10 single point with independent-particle optics, 2 runs (5 atoms, 288 k-points): 12 s (1 k-point for the optics, 14 empty bands) and 1.7 min (29 empty bands) on 4 vCPUs (AMD EPYC).", "Together these used 11 vCPU-minutes."]}}